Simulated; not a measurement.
{"formula": "Cd4TeSe2S", "space_group": "I-42m", "property": "quasiparticle band gap", "method": {"name": "G₀W₀ from r²SCAN, without phonons or spin–orbit coupling, but for the values that name the coupling", "program": "dft", "known_error": "In our tests on 16 semiconductors with heavy atoms, none an oxide, G₀W₀ from r²SCAN missed the measured band gap by 0.2 eV on average without spin–orbit coupling, and by 0.13 with it."}, "notes": ["For the gap with spin–orbit coupling, each band edge is moved as the coupling moves it in r²SCAN.", "The DFT code gives the quasiparticle levels, and our own scripts extrapolate them in plane waves and k-points and interpolate them onto a denser mesh of k-points."], "values": {"band_gap_eV": 1.77, "gap_type": "direct", "valence_top_at": "Γ", "conduction_bottom_at": "Γ", "least_direct_gap_eV": 1.77, "numerical_error_eV": 0.06, "quasiparticle_weight_at_valence_top": 0.77, "quasiparticle_weight_at_conduction_bottom": 0.8, "gap_between_the_same_states_in_r²SCAN_eV": 1.13, "gap_between_the_same_states_with_bare_exchange_eV": 6.6, "band_gap_with_spin_orbit_eV": 1.65, "least_direct_gap_with_spin_orbit_eV": 1.65}, "structure": {"cell": {"a": 6.148, "c": 12.239}, "sites": [["Cd", "8i", 0.2318, 0.2318, 0.6266], ["Te", "2a", 0, 0, 0], ["Se", "4d", 0, 0.5, 0.25], ["S", "2b", 0, 0, 0.5]], "relaxed_in": "r²SCAN+rVV10", "starting_structure": "a calculated one from the Alexandria database"}, "ground_state": {"method": "r²SCAN+rVV10", "program": "dft", "energy_above_hull_meV_per_atom": 11, "band_gap_eV": 1.08, "band_gap_with_spin_orbit_eV": 0.96, "magnetic_order": "none"}, "notes_on_the_results": {"notes": ["G₀W₀ starts from r²SCAN without rVV10, whose gap on this structure is 1.13 eV.", "On 75 k-points, with the screening and the empty bands cut off at 100 eV, G₀W₀'s gap is an unconverged 1.63 eV. Extrapolating the mesh, from 32 and 75 points, changes that by +0.04 eV. Extrapolating the basis, by runs with harder PAW files and cutoffs of up to 260 eV on a coarser mesh, and by a remainder that is fitted to higher cutoffs in small cells, changes it by +0.10 eV. The numerical error is about ±0.06 eV, mostly from the basis."]}, "run_times": {"this_property": ["G₀W₀@r²SCAN quasiparticle energies with their ground state, 4 runs (8 atoms): from 13 s (4 k-points, 592 bands, 100 eV screening cutoff) to 58 s (32 k-points, 592 bands, 100 eV screening cutoff) on 4 vCPUs, summing to 2.2 min.", "G₀W₀@r²SCAN quasiparticle energies with their ground state, 2 runs (8 atoms): 26 s (75 k-points, 592 bands, 100 eV screening cutoff) and 51 s (4 k-points, 2,269 bands, 260 eV screening cutoff) on 16 vCPUs (AMD EPYC).", "r²SCAN+rVV10 single point with band energies (8 atoms, 36 k-points, bands at 16 k-points): 12 s on 4 vCPUs (Intel Xeon 6975P-C).", "r²SCAN single point, 2 runs (8 atoms): 5 s (36 k-points) and 15 s (200 k-points) on 4 vCPUs (AMD EPYC).", "r²SCAN single point with band energies, 2 runs (8 atoms, 36 k-points): 4 s (bands at 3 k-points) and 19 s (bands at 49 k-points) on 4 vCPUs.", "r²SCAN+SOC single point with band energies (8 atoms, 36 k-points, with a search for the band edges over many further k-points): 3 s on one H100 GPU.", "Together these used 33 vCPU-minutes and 3 s of an H100."]}}